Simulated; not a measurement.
{"material": "monolayer α-In₂Se₃ (octahedral In down) on Ru(11-20)", "family": "contacts to monolayer semiconductors", "design": {"channel": "octa-down-In2Se3", "contact": "Ru", "face": "(11-20)"}, "system": "monolayer α-In₂Se₃ (octahedral In down) on Ru(11-20)", "channel": "α-In₂Se₃ (octahedral In down)", "contact": "Ru", "contact_structure": "hcp", "contact_face": "(11-20)", "method": "One unstrained sheet on a slab of the contact, relaxed in r²SCAN+rVV10 by our DFT code, with 0.1 eV of Gaussian smearing, from a structure that the learned potential PET-MAD had chosen and relaxed. The free sheet's HSE06 band edges, with spin–orbit shifts from r²SCAN in VASP, are placed by the electrostatic potential at the sheet's innermost atoms. The values are the cells' weighted mean.", "check_against_measurements": {"summary": "Against published spectra of 18 monolayers on clean conductors (such as those of Bruix et al.), hole barriers were 0.20 eV off (root mean square, and 0.64 at worst), and the change from one channel to another 0.13 eV off, while three monolayer transistors' electron barriers (Xing et al. and Liu et al.) were 0.16 to 0.63 eV under the calculated ones. The change from one contact to another is much less sure: in those spectra it was 0.23 eV off, no better than predicting no change (0.20), and in devices, mostly of thicker flakes that were calculated as one sheet, it was 0.34 eV off against 0.42, a gain that rests on one laboratory's series, with only 5 of 14 large calculated changes measured at half their size or more. One more measured contact gave no result, as its relaxation didn't settle. A later comparison, with one spectrum each of MoSSe, WSSe, PtTe₂, phosphorene, arsenene and PbI₂ (such as that of Sakano et al.), was worse: their hole barriers were 0.38 eV off (0.73 for phosphorene), and a change of channel 0.41 eV, against 0.73 for predicting none. Beyond those, only the dichalcogenides of Mo and W, PtSe₂, InSe and GaSe were compared. The other properties, the metallic compounds and most of the other contacts weren't.", "properties": {"electron barrier": {"bar": "missed, with an error of 0.23 eV in a change of contact in spectra, against 0.20 for predicting no change, though it met the bar in devices and, over all the spectra, for a change of channel", "least_change_taken_as_resolved": "0.45 eV"}, "hole barrier": {"bar": "missed, with an error of 0.23 eV in a change of contact in spectra, against 0.20 for predicting no change, though it met the bar in devices and, over all the spectra, for a change of channel", "least_change_taken_as_resolved": "0.45 eV"}}, "failed": {"a barrier's change between two contacts, against spectra": "an error in a change of 0.23 eV, against a bar of 0.40 and 0.20 for predicting no change, though it beat that against devices"}}, "limits": "This is an ideal, clean and static contact to an undoped sheet, unlike a metal that is evaporated straight onto one. The free sheet's edges are moved rigidly, which leaves out the contact's screening of the gap and the mixing of their states. Barriers read from transistors can be far lower. Only pure Fe, Co and Ni have spin, and no charge density wave is looked for, though a contact's free top layer can relax into one. The sheet can shift one thin slab's work function by up to about 0.3 eV.", "notes": ["its edges are moved with the potential at its middle, so once carriers enter a band that lies on one side, the barriers can be off by about 0.3 eV"], "caution": "Some of these results are doubtful; see the notes after them.", "definitions": "The electron barrier is the sheet's conduction edge less the Fermi level, and the hole barrier the Fermi level less its valence edge. The spacing is between the two facing planes of atoms. The work of separation parts the two without letting either relax.", "free_sheet": {"structure": "α", "lattice_A": [4.028, 4.028], "ionisation_energy_eV": 6.893, "electron_affinity_eV": 5.355}, "values": {"electron_barrier_eV": -0.125, "hole_barrier_eV": 1.663, "work_function_of_slab_underside_eV": 4.461, "vacuum_level_change_on_adding_sheet_eV": -0.268, "rigid_work_of_separation_J_per_m2": 4.917, "spacing_between_outer_planes_A": 1.307}, "cells": [{"contact_thickness": "6 planes", "contact_strains": [0.0427, 0.0177], "area_A2": 168.6, "weight": 0.5, "values": {"electron_barrier_eV": -0.17, "hole_barrier_eV": 1.708, "work_function_of_slab_underside_eV": 4.492, "vacuum_level_change_on_adding_sheet_eV": -0.318, "rigid_work_of_separation_J_per_m2": 4.738, "spacing_between_outer_planes_A": 1.338}, "largest_force_eV_per_A": 0.039, "structure_from_learned_potential": {"cell_A": [[-2.014, 10.465, 0.0], [-16.111, 0.0, 0.0], [0.0, 0.0, 29.647]], "symbols": ["Se", "In", "Se", "In", "Se", "Se", "In", "Se", "In", "Se", "Se", "In", "Se", "In", "Se", "Se", "In", "Se", "In", "Se", "Se", "In", "Se", "In", "Se", "Se", "In", "Se", "In", "Se", "Se", "In", "Se", "In", "Se", "Se", "In", "Se", "In", "Se", "Se", "In", "Se", "In", "Se", "Se", "In", "Se", "In", "Se", "Se", "In", "Se", "In", "Se", "Se", "In", "Se", "In", "Se", "Ru", "Ru", "Ru", "Ru", "Ru", "Ru", "Ru", "Ru", "Ru", "Ru", "Ru", "Ru", "Ru", "Ru", "Ru", "Ru", "Ru", "Ru", "Ru", "Ru", "Ru", "Ru", "Ru", "Ru", "Ru", "Ru", "Ru", "Ru", "Ru", "Ru", "Ru", "Ru", "Ru", "Ru", "Ru", "Ru", "Ru", "Ru", "Ru", "Ru", "Ru", "Ru", "Ru", "Ru", "Ru", "Ru", "Ru", "Ru", "Ru", "Ru", "Ru", "Ru", "Ru", "Ru", "Ru", "Ru", "Ru", "Ru", "Ru", "Ru", "Ru", "Ru", "Ru", "Ru", "Ru", "Ru", "Ru", "Ru", "Ru", "Ru", "Ru", "Ru", "Ru", "Ru", "Ru", "Ru", "Ru", "Ru", "Ru", "Ru", "Ru", "Ru", "Ru", "Ru", "Ru", "Ru", "Ru", "Ru", "Ru", "Ru", "Ru", "Ru", "Ru", "Ru", "Ru", "Ru"], "positions_A": [[-12.336, 0.76, 22.647], [-12.166, 3.026, 21.262], [-11.845, 3.078, 18.769], [-11.085, 0.414, 15.149], [-14.001, 0.962, 14.704], [-14.182, 4.377, 22.291], [-14.022, 6.651, 20.903], [-13.937, 6.975, 18.359], [-11.697, 5.417, 17.037], [-13.924, 4.443, 14.635], [-16.188, 7.673, 22.061], [-16.189, 10.11, 21.137], [-16.318, 10.339, 18.567], [-13.802, 9.643, 17.645], [-16.671, 8.38, 14.624], [-8.062, 0.898, 22.625], [-8.234, 2.901, 20.796], [-8.019, 2.854, 18.205], [-5.865, 1.246, 17.095], [-7.712, -0.582, 14.608], [-10.03, 4.019, 22.446], [-10.029, 6.477, 21.57], [-9.891, 6.431, 19.034], [-7.796, 5.411, 17.574], [-10.546, 3.371, 14.67], [-12.19, 7.556, 22.642], [-12.166, 10.019, 21.785], [-11.942, 10.488, 19.334], [-10.342, 8.863, 17.572], [-12.912, 7.449, 14.65], [-4.12, 0.929, 22.272], [-4.168, 3.044, 20.671], [-4.093, 3.188, 18.093], [-1.763, 2.146, 17.324], [-4.046, 2.058, 14.593], [-6.173, 4.213, 21.878], [-6.156, 6.637, 20.818], [-5.725, 6.725, 18.314], [-5.047, 5.25, 15.641], [-7.505, 3.208, 14.662], [-7.92, 7.678, 22.547], [-8.227, 10.025, 21.368], [-7.982, 9.717, 18.889], [-6.734, 9.526, 15.212], [-8.998, 6.567, 15.485], [-0.081, 0.801, 22.391], [-0.088, 3.12, 21.189], [0.009, 3.591, 18.687], [2.128, 2.502, 17.252], [-1.254, 0.153, 15.477], [-2.254, 4.324, 22.008], [-2.056, 6.601, 20.681], [-2.078, 6.494, 18.118], [0.123, 5.948, 16.324], [-1.014, 3.597, 15.038], [-4.029, 7.688, 22.077], [-4.134, 10.127, 21.192], [-4.32, 10.256, 18.669], [-2.387, 8.958, 17.391], [-3.663, 7.379, 14.902], [-5.565, 7.781, 13.454], [-2.799, 3.924, 13.457], [0.063, 0.046, 13.462], [-11.788, 9.204, 13.419], [-9.081, 5.173, 13.501], [-6.271, 1.267, 13.48], [-15.286, 6.475, 13.543], [-12.602, 2.62, 13.466], [-4.715, 10.511, 13.48], [-1.883, 6.564, 13.466], [-15.334, 2.701, 13.5], [-8.98, 1.377, 13.533], [-8.223, 7.846, 13.513], [-5.465, 3.864, 13.422], [-14.513, 9.101, 13.458], [-11.803, 5.269, 13.465], [-6.904, 9.795, 12.19], [-4.173, 5.891, 12.195], [-1.382, 2.002, 12.175], [-11.198, 0.651, 12.192], [-10.457, 7.173, 12.179], [-7.711, 3.306, 12.144], [-16.778, 8.539, 12.127], [-14.02, 4.596, 12.118], [-4.043, 1.908, 12.121], [-3.307, 8.503, 12.196], [-16.67, 4.601, 12.172], [-10.373, 3.256, 12.156], [-9.546, 9.778, 12.131], [-6.832, 5.881, 12.21], [-13.839, 0.653, 12.159], [-13.107, 7.213, 12.153], [-6.294, 1.308, 10.85], [-5.538, 7.848, 10.85], [-2.769, 3.924, 10.85], [-12.587, 2.616, 10.85], [-11.832, 9.156, 10.85], [-9.063, 5.232, 10.85], [-18.125, 10.465, 10.85], [-15.356, 6.54, 10.85], [-5.454, 3.924, 10.85], [-4.699, 10.465, 10.85], [-1.93, 6.54, 10.85], [-11.748, 5.232, 10.85], [-8.979, 1.308, 10.85], [-8.224, 7.848, 10.85], [-15.272, 2.616, 10.85], [-14.517, 9.156, 10.85], [-7.678, 3.27, 9.517], [-6.923, 9.811, 9.517], [-4.154, 5.886, 9.517], [-13.972, 4.578, 9.517], [-11.202, 0.654, 9.517], [-10.447, 7.194, 9.517], [-1.385, 1.962, 9.517], [-16.741, 8.502, 9.517], [-6.839, 5.886, 9.517], [-4.07, 1.962, 9.517], [-3.315, 8.502, 9.517], [-13.132, 7.194, 9.517], [-10.363, 3.27, 9.517], [-9.608, 9.811, 9.517], [-16.657, 4.578, 9.517], [-13.888, 0.654, 9.517], [-9.063, 5.232, 8.166], [-6.294, 1.308, 8.166], [-5.538, 7.848, 8.166], [-15.356, 6.54, 8.166], [-12.587, 2.616, 8.166], [-11.832, 9.156, 8.166], [-2.769, 3.924, 8.166], [-18.125, 10.465, 8.166], [-8.224, 7.848, 8.166], [-5.454, 3.924, 8.166], [-4.699, 10.465, 8.166], [-14.517, 9.156, 8.166], [-11.748, 5.232, 8.166], [-8.979, 1.308, 8.166], [-1.93, 6.54, 8.166], [-15.272, 2.616, 8.166], [-10.447, 7.194, 7.0], [-7.678, 3.27, 7.0], [-6.923, 9.811, 7.0], [-16.741, 8.502, 7.0], [-13.972, 4.578, 7.0], [-11.202, 0.654, 7.0], [-4.154, 5.886, 7.0], [-1.385, 1.962, 7.0], [-9.608, 9.811, 7.0], [-6.839, 5.886, 7.0], [-4.07, 1.962, 7.0], [-13.888, 0.654, 7.0], [-13.132, 7.194, 7.0], [-10.363, 3.27, 7.0], [-3.315, 8.502, 7.0], [-16.657, 4.578, 7.0]]}, "structure_after_dft": {"cell_A": [[-2.014, 10.465, 0.0], [-16.111, 0.0, 0.0], [0.0, 0.0, 29.647]], "symbols": ["Se", "In", "Se", "In", "Se", "Se", "In", "Se", "In", "Se", "Se", "In", "Se", "In", "Se", "Se", "In", "Se", "In", "Se", "Se", "In", "Se", "In", "Se", "Se", "In", "Se", "In", "Se", "Se", "In", "Se", "In", "Se", "Se", "In", "Se", "In", "Se", "Se", "In", "Se", "In", "Se", "Se", "In", "Se", "In", "Se", "Se", "In", "Se", "In", "Se", "Se", "In", "Se", "In", "Se", "Ru", "Ru", "Ru", "Ru", "Ru", "Ru", "Ru", "Ru", "Ru", "Ru", "Ru", "Ru", "Ru", "Ru", "Ru", "Ru", "Ru", "Ru", "Ru", "Ru", "Ru", "Ru", "Ru", "Ru", "Ru", "Ru", "Ru", "Ru", "Ru", "Ru", "Ru", "Ru", "Ru", "Ru", "Ru", "Ru", "Ru", "Ru", "Ru", "Ru", "Ru", "Ru", "Ru", "Ru", "Ru", "Ru", "Ru", "Ru", "Ru", "Ru", "Ru", "Ru", "Ru", "Ru", "Ru", "Ru", "Ru", "Ru", "Ru", "Ru", "Ru", "Ru", "Ru", "Ru", "Ru", "Ru", "Ru", "Ru", "Ru", "Ru", "Ru", "Ru", "Ru", "Ru", "Ru", "Ru", "Ru", "Ru", "Ru", "Ru", "Ru", "Ru", "Ru", "Ru", "Ru", "Ru", "Ru", "Ru", "Ru", "Ru", "Ru", "Ru", "Ru", "Ru", "Ru", "Ru"], "positions_A": [[-12.199, 0.542, 22.483], [-12.037, 2.804, 21.082], [-11.781, 2.895, 18.585], [-11.079, 0.421, 15.132], [-13.988, 0.899, 14.689], [-14.034, 4.124, 22.179], [-13.95, 6.338, 20.676], [-14.112, 6.655, 18.115], [-11.772, 5.279, 16.919], [-13.954, 4.427, 14.671], [-16.055, 7.403, 21.941], [-16.091, 9.856, 21.062], [-16.285, 10.122, 18.514], [-13.882, 9.31, 17.428], [-16.749, 8.427, 14.617], [-8.001, 0.654, 22.491], [-8.098, 2.704, 20.738], [-8.018, 2.655, 18.148], [-5.821, 1.122, 17.117], [-7.73, -0.634, 14.617], [-9.931, 3.808, 22.33], [-9.94, 6.282, 21.477], [-9.949, 6.25, 18.94], [-7.854, 5.23, 17.502], [-10.509, 3.282, 14.68], [-12.148, 7.343, 22.434], [-12.07, 9.781, 21.535], [-11.96, 10.196, 19.07], [-10.175, 8.697, 17.512], [-12.905, 7.431, 14.651], [-4.001, 0.668, 22.35], [-4.032, 2.797, 20.766], [-4.055, 3.0, 18.179], [-1.758, 1.928, 17.427], [-3.995, 2.0, 14.602], [-6.082, 4.009, 21.851], [-6.04, 6.407, 20.717], [-5.728, 6.482, 18.194], [-4.438, 5.048, 15.658], [-7.482, 3.375, 14.653], [-7.81, 7.418, 22.483], [-8.081, 9.79, 21.368], [-7.897, 9.546, 18.88], [-6.737, 9.531, 15.187], [-9.029, 6.541, 15.498], [0.031, 0.516, 22.387], [0.004, 2.847, 21.22], [0.007, 3.376, 18.739], [2.079, 2.321, 17.239], [-1.241, 0.098, 15.525], [-2.134, 4.097, 22.077], [-1.942, 6.312, 20.628], [-2.13, 6.255, 18.053], [-0.244, 5.818, 16.025], [-0.997, 3.399, 15.122], [-3.938, 7.405, 22.014], [-4.036, 9.87, 21.195], [-4.276, 9.985, 18.686], [-2.312, 8.77, 17.317], [-3.726, 7.452, 14.894], [-5.59, 7.768, 13.451], [-2.759, 3.944, 13.526], [0.052, 0.008, 13.495], [-11.812, 9.205, 13.434], [-9.104, 5.158, 13.505], [-6.255, 1.273, 13.546], [-15.255, 6.467, 13.595], [-12.588, 2.599, 13.498], [-4.691, 10.542, 13.533], [-1.909, 6.54, 13.525], [-15.319, 2.683, 13.517], [-8.981, 1.401, 13.573], [-8.25, 7.85, 13.562], [-5.452, 3.912, 13.455], [-14.553, 9.135, 13.488], [-11.817, 5.301, 13.524], [-6.899, 9.814, 12.222], [-4.18, 5.896, 12.194], [-1.386, 2.018, 12.176], [-11.213, 0.666, 12.208], [-10.453, 7.192, 12.188], [-7.706, 3.318, 12.145], [-16.788, 8.518, 12.135], [-14.012, 4.604, 12.138], [-4.054, 1.904, 12.14], [-3.315, 8.487, 12.199], [-16.645, 4.589, 12.188], [-10.377, 3.243, 12.16], [-9.552, 9.775, 12.155], [-6.832, 5.871, 12.22], [-13.848, 0.646, 12.165], [-13.104, 7.19, 12.156], [-6.294, 1.308, 10.887], [-5.538, 7.848, 10.887], [-2.769, 3.924, 10.887], [-12.587, 2.616, 10.887], [-11.832, 9.156, 10.887], [-9.063, 5.232, 10.887], [-18.125, 10.465, 10.887], [-15.356, 6.54, 10.887], [-5.454, 3.924, 10.887], [-4.699, 10.465, 10.887], [-1.93, 6.54, 10.887], [-11.748, 5.232, 10.887], [-8.979, 1.308, 10.887], [-8.224, 7.848, 10.887], [-15.272, 2.616, 10.887], [-14.517, 9.156, 10.887], [-7.678, 3.27, 9.558], [-6.923, 9.811, 9.558], [-4.154, 5.886, 9.558], [-13.972, 4.578, 9.558], [-11.202, 0.654, 9.558], [-10.447, 7.194, 9.558], [-1.385, 1.962, 9.558], [-16.741, 8.502, 9.558], [-6.839, 5.886, 9.558], [-4.07, 1.962, 9.558], [-3.315, 8.502, 9.558], [-13.132, 7.194, 9.558], [-10.363, 3.27, 9.558], [-9.608, 9.811, 9.558], [-16.657, 4.578, 9.558], [-13.888, 0.654, 9.558], [-9.063, 5.232, 8.216], [-6.294, 1.308, 8.216], [-5.538, 7.848, 8.216], [-15.356, 6.54, 8.216], [-12.587, 2.616, 8.216], [-11.832, 9.156, 8.216], [-2.769, 3.924, 8.216], [-18.125, 10.465, 8.216], [-8.224, 7.848, 8.216], [-5.454, 3.924, 8.216], [-4.699, 10.465, 8.216], [-14.517, 9.156, 8.216], [-11.748, 5.232, 8.216], [-8.979, 1.308, 8.216], [-1.93, 6.54, 8.216], [-15.272, 2.616, 8.216], [-10.447, 7.194, 7.022], [-7.678, 3.27, 7.022], [-6.923, 9.811, 7.022], [-16.741, 8.502, 7.022], [-13.972, 4.578, 7.022], [-11.202, 0.654, 7.022], [-4.154, 5.886, 7.022], [-1.385, 1.962, 7.022], [-9.608, 9.811, 7.022], [-6.839, 5.886, 7.022], [-4.07, 1.962, 7.022], [-13.888, 0.654, 7.022], [-13.132, 7.194, 7.022], [-10.363, 3.27, 7.022], [-3.315, 8.502, 7.022], [-16.657, 4.578, 7.022]]}}, {"contact_thickness": "7 planes", "contact_strains": [0.0427, 0.0177], "area_A2": 168.6, "weight": 0.5, "values": {"electron_barrier_eV": -0.08, "hole_barrier_eV": 1.617, "work_function_of_slab_underside_eV": 4.43, "vacuum_level_change_on_adding_sheet_eV": -0.217, "rigid_work_of_separation_J_per_m2": 5.096, "spacing_between_outer_planes_A": 1.276}, "largest_force_eV_per_A": 0.072, "structure_from_learned_potential": {"cell_A": [[-2.014, 10.465, 0.0], [-16.111, 0.0, 0.0], [0.0, 0.0, 31.066]], "symbols": ["Se", "In", "Se", "In", "Se", "Se", "In", "Se", "In", "Se", "Se", "In", "Se", "In", "Se", "Se", "In", "Se", "In", "Se", "Se", "In", "Se", "In", "Se", "Se", "In", "Se", "In", "Se", "Se", "In", "Se", "In", "Se", "Se", "In", "Se", "In", "Se", "Se", "In", "Se", "In", "Se", "Se", "In", "Se", "In", "Se", "Se", "In", "Se", "In", "Se", "Se", "In", "Se", "In", "Se", "Ru", "Ru", "Ru", "Ru", "Ru", "Ru", "Ru", "Ru", "Ru", "Ru", "Ru", "Ru", "Ru", "Ru", "Ru", "Ru", "Ru", "Ru", "Ru", "Ru", "Ru", "Ru", "Ru", "Ru", "Ru", "Ru", "Ru", "Ru", "Ru", "Ru", "Ru", "Ru", "Ru", "Ru", "Ru", "Ru", "Ru", "Ru", "Ru", "Ru", "Ru", "Ru", "Ru", "Ru", "Ru", "Ru", "Ru", "Ru", "Ru", "Ru", "Ru", "Ru", "Ru", "Ru", "Ru", "Ru", "Ru", "Ru", "Ru", "Ru", "Ru", "Ru", "Ru", "Ru", "Ru", "Ru", "Ru", "Ru", "Ru", "Ru", "Ru", "Ru", "Ru", "Ru", "Ru", "Ru", "Ru", "Ru", "Ru", "Ru", "Ru", "Ru", "Ru", "Ru", "Ru", "Ru", "Ru", "Ru", "Ru", "Ru", "Ru", "Ru", "Ru", "Ru", "Ru", "Ru", "Ru", "Ru", "Ru", "Ru", "Ru", "Ru", "Ru", "Ru", "Ru", "Ru", "Ru", "Ru", "Ru", "Ru", "Ru", "Ru"], "positions_A": [[-12.331, 0.78, 24.062], [-12.186, 3.069, 22.716], [-11.846, 3.086, 20.226], [-11.126, 0.416, 16.458], [-14.003, 0.983, 16.049], [-14.2, 4.422, 23.756], [-14.053, 6.715, 22.419], [-13.716, 7.189, 19.931], [-11.704, 5.432, 18.495], [-13.931, 4.449, 15.977], [-16.222, 7.754, 23.518], [-16.2, 10.175, 22.529], [-16.31, 10.393, 19.961], [-13.725, 9.903, 19.107], [-16.709, 8.405, 15.939], [-8.023, 0.969, 24.055], [-8.311, 2.844, 22.052], [-7.947, 2.845, 19.449], [-5.713, 1.206, 18.586], [-7.688, -0.603, 15.942], [-10.006, 4.047, 23.802], [-10.017, 6.506, 22.916], [-9.767, 6.369, 20.377], [-7.619, 5.41, 18.863], [-10.558, 3.356, 16.014], [-12.144, 7.607, 24.066], [-12.123, 10.077, 23.233], [-11.794, 10.622, 20.8], [-10.354, 8.83, 18.962], [-12.958, 7.481, 16.022], [-4.123, 1.004, 23.594], [-4.186, 3.114, 21.986], [-4.089, 3.253, 19.414], [-1.712, 2.276, 18.653], [-4.052, 2.108, 15.94], [-6.239, 4.242, 23.12], [-6.191, 6.71, 22.18], [-5.671, 6.849, 19.736], [-5.736, 5.696, 16.595], [-7.523, 3.18, 15.965], [-7.929, 7.728, 23.925], [-8.238, 10.083, 22.764], [-7.97, 9.678, 20.302], [-6.712, 9.575, 16.572], [-9.047, 6.557, 16.808], [-0.092, 0.853, 23.798], [-0.102, 3.179, 22.612], [0.038, 3.68, 20.115], [2.134, 2.584, 18.647], [-1.238, 0.195, 16.814], [-2.294, 4.362, 23.389], [-2.083, 6.671, 22.136], [-1.993, 6.564, 19.584], [0.357, 6.152, 17.934], [-1.0, 3.747, 16.382], [-4.067, 7.748, 23.494], [-4.135, 10.17, 22.564], [-4.247, 10.391, 20.04], [-2.424, 8.97, 18.745], [-3.62, 7.336, 16.287], [-5.52, 7.821, 14.822], [-2.781, 3.918, 14.772], [0.082, 0.034, 14.811], [-11.796, 9.206, 14.765], [-9.064, 5.177, 14.835], [-6.283, 1.252, 14.815], [-15.296, 6.448, 14.889], [-12.617, 2.628, 14.803], [-4.689, 10.524, 14.824], [-1.871, 6.569, 14.798], [-15.362, 2.717, 14.852], [-9.003, 1.38, 14.85], [-8.257, 7.866, 14.869], [-5.456, 3.832, 14.742], [-14.54, 9.087, 14.796], [-11.789, 5.263, 14.81], [-6.903, 9.792, 13.534], [-4.156, 5.888, 13.522], [-1.383, 2.009, 13.49], [-11.206, 0.649, 13.512], [-10.463, 7.171, 13.507], [-7.705, 3.305, 13.465], [-16.775, 8.539, 13.434], [-14.017, 4.592, 13.459], [-4.043, 1.892, 13.446], [-3.303, 8.498, 13.52], [-16.666, 4.6, 13.482], [-10.374, 3.261, 13.487], [-9.556, 9.774, 13.454], [-6.81, 5.887, 13.542], [-13.843, 0.66, 13.478], [-13.111, 7.203, 13.499], [-6.294, 1.308, 12.201], [-5.538, 7.848, 12.201], [-2.769, 3.924, 12.201], [-12.587, 2.616, 12.201], [-11.832, 9.156, 12.201], [-9.063, 5.232, 12.201], [-18.125, 10.465, 12.201], [-15.356, 6.54, 12.201], [-5.454, 3.924, 12.201], [-4.699, 10.465, 12.201], [-1.93, 6.54, 12.201], [-11.748, 5.232, 12.201], [-8.979, 1.308, 12.201], [-8.224, 7.848, 12.201], [-15.272, 2.616, 12.201], [-14.517, 9.156, 12.201], [-7.678, 3.27, 10.85], [-6.923, 9.811, 10.85], [-4.154, 5.886, 10.85], [-13.972, 4.578, 10.85], [-11.202, 0.654, 10.85], [-10.447, 7.194, 10.85], [-1.385, 1.962, 10.85], [-16.741, 8.502, 10.85], [-6.839, 5.886, 10.85], [-4.07, 1.962, 10.85], [-3.315, 8.502, 10.85], [-13.132, 7.194, 10.85], [-10.363, 3.27, 10.85], [-9.608, 9.811, 10.85], [-16.657, 4.578, 10.85], [-13.888, 0.654, 10.85], [-9.063, 5.232, 9.508], [-6.294, 1.308, 9.508], [-5.538, 7.848, 9.508], [-15.356, 6.54, 9.508], [-12.587, 2.616, 9.508], [-11.832, 9.156, 9.508], [-2.769, 3.924, 9.508], [-18.125, 10.465, 9.508], [-8.224, 7.848, 9.508], [-5.454, 3.924, 9.508], [-4.699, 10.465, 9.508], [-14.517, 9.156, 9.508], [-11.748, 5.232, 9.508], [-8.979, 1.308, 9.508], [-1.93, 6.54, 9.508], [-15.272, 2.616, 9.508], [-10.447, 7.194, 8.171], [-7.678, 3.27, 8.171], [-6.923, 9.811, 8.171], [-16.741, 8.502, 8.171], [-13.972, 4.578, 8.171], [-11.202, 0.654, 8.171], [-4.154, 5.886, 8.171], [-1.385, 1.962, 8.171], [-9.608, 9.811, 8.171], [-6.839, 5.886, 8.171], [-4.07, 1.962, 8.171], [-13.888, 0.654, 8.171], [-13.132, 7.194, 8.171], [-10.363, 3.27, 8.171], [-3.315, 8.502, 8.171], [-16.657, 4.578, 8.171], [-11.832, 9.156, 7.0], [-9.063, 5.232, 7.0], [-6.294, 1.308, 7.0], [-18.125, 10.465, 7.0], [-15.356, 6.54, 7.0], [-12.587, 2.616, 7.0], [-5.538, 7.848, 7.0], [-2.769, 3.924, 7.0], [-8.979, 1.308, 7.0], [-8.224, 7.848, 7.0], [-5.454, 3.924, 7.0], [-15.272, 2.616, 7.0], [-14.517, 9.156, 7.0], [-11.748, 5.232, 7.0], [-4.699, 10.465, 7.0], [-1.93, 6.54, 7.0]]}, "structure_after_dft": {"cell_A": [[-2.014, 10.465, 0.0], [-16.111, 0.0, 0.0], [0.0, 0.0, 31.066]], "symbols": ["Se", "In", "Se", "In", "Se", "Se", "In", "Se", "In", "Se", "Se", "In", "Se", "In", "Se", "Se", "In", "Se", "In", "Se", "Se", "In", "Se", "In", "Se", "Se", "In", "Se", "In", "Se", "Se", "In", "Se", "In", "Se", "Se", "In", "Se", "In", "Se", "Se", "In", "Se", "In", "Se", "Se", "In", "Se", "In", "Se", "Se", "In", "Se", "In", "Se", "Se", "In", "Se", "In", "Se", "Ru", "Ru", "Ru", "Ru", "Ru", "Ru", "Ru", "Ru", "Ru", "Ru", "Ru", "Ru", "Ru", "Ru", "Ru", "Ru", "Ru", "Ru", "Ru", "Ru", "Ru", "Ru", "Ru", "Ru", "Ru", "Ru", "Ru", "Ru", "Ru", "Ru", "Ru", "Ru", "Ru", "Ru", "Ru", "Ru", "Ru", "Ru", "Ru", "Ru", "Ru", "Ru", "Ru", "Ru", "Ru", "Ru", "Ru", "Ru", "Ru", "Ru", "Ru", "Ru", "Ru", "Ru", "Ru", "Ru", "Ru", "Ru", "Ru", "Ru", "Ru", "Ru", "Ru", "Ru", "Ru", "Ru", "Ru", "Ru", "Ru", "Ru", "Ru", "Ru", "Ru", "Ru", "Ru", "Ru", "Ru", "Ru", "Ru", "Ru", "Ru", "Ru", "Ru", "Ru", "Ru", "Ru", "Ru", "Ru", "Ru", "Ru", "Ru", "Ru", "Ru", "Ru", "Ru", "Ru", "Ru", "Ru", "Ru", "Ru", "Ru", "Ru", "Ru", "Ru", "Ru", "Ru", "Ru", "Ru", "Ru", "Ru", "Ru", "Ru"], "positions_A": [[-11.876, 0.489, 23.514], [-11.798, 2.855, 22.334], [-11.444, 2.75, 19.833], [-11.103, 0.47, 16.481], [-14.054, 0.928, 16.119], [-13.85, 4.139, 23.34], [-13.865, 6.411, 21.989], [-13.891, 6.55, 19.458], [-11.601, 5.216, 18.351], [-13.963, 4.418, 16.036], [-16.007, 7.454, 23.126], [-15.949, 9.91, 22.251], [-15.938, 9.848, 19.711], [-13.522, 9.2, 18.748], [-16.878, 8.395, 15.947], [-7.899, 0.569, 23.839], [-7.782, 2.802, 22.384], [-7.627, 2.498, 19.828], [-5.534, 0.897, 18.786], [-7.731, -0.4, 16.006], [-9.797, 3.859, 23.741], [-9.722, 6.3, 22.76], [-9.475, 5.98, 20.245], [-7.176, 5.016, 19.078], [-10.509, 3.305, 16.054], [-11.956, 7.424, 23.554], [-11.776, 9.791, 22.442], [-11.259, 9.802, 19.987], [-9.119, 8.322, 18.76], [-13.259, 7.561, 16.07], [-3.747, 0.812, 23.884], [-3.865, 2.909, 22.181], [-3.741, 2.774, 19.599], [-1.563, 1.548, 18.694], [-4.061, 2.021, 15.972], [-5.794, 3.862, 23.742], [-5.838, 6.399, 22.936], [-5.185, 5.94, 20.551], [-6.95, 6.101, 16.479], [-7.468, 3.201, 16.046], [-7.841, 7.483, 24.213], [-7.789, 9.841, 22.965], [-7.184, 9.338, 20.596], [-6.741, 9.483, 16.575], [-10.197, 6.935, 16.017], [0.336, 0.69, 23.68], [0.205, 2.882, 22.275], [0.311, 3.198, 19.739], [2.433, 1.884, 18.73], [-1.385, -0.401, 16.843], [-1.846, 4.243, 23.173], [-1.959, 6.486, 21.684], [-2.154, 6.531, 19.127], [-0.465, 5.722, 17.259], [-1.024, 3.228, 16.456], [-3.577, 7.513, 23.677], [-3.876, 9.932, 22.732], [-3.236, 9.846, 20.318], [-4.709, 8.105, 18.706], [-3.978, 5.987, 16.004], [-5.462, 7.794, 14.827], [-2.748, 3.89, 14.843], [0.016, -0.03, 14.851], [-11.839, 9.194, 14.807], [-9.056, 5.121, 14.88], [-6.242, 1.323, 14.829], [-15.291, 6.445, 14.958], [-12.582, 2.58, 14.863], [-4.732, 10.466, 14.869], [-1.893, 6.512, 14.815], [-15.315, 2.667, 14.859], [-8.998, 1.401, 14.893], [-8.203, 7.853, 14.831], [-5.424, 3.991, 14.868], [-14.605, 9.171, 14.831], [-11.807, 5.232, 14.856], [-6.93, 9.807, 13.535], [-4.172, 5.908, 13.484], [-1.381, 1.989, 13.515], [-11.216, 0.651, 13.548], [-10.465, 7.189, 13.553], [-7.66, 3.304, 13.503], [-16.784, 8.525, 13.476], [-14.006, 4.595, 13.484], [-4.038, 1.904, 13.474], [-3.3, 8.498, 13.518], [-16.653, 4.576, 13.534], [-10.376, 3.243, 13.495], [-9.584, 9.816, 13.53], [-6.838, 5.879, 13.546], [-13.868, 0.662, 13.495], [-13.135, 7.195, 13.539], [-6.294, 1.308, 12.232], [-5.538, 7.848, 12.232], [-2.769, 3.924, 12.232], [-12.587, 2.616, 12.232], [-11.832, 9.156, 12.232], [-9.063, 5.232, 12.232], [-18.125, 10.465, 12.232], [-15.356, 6.54, 12.232], [-5.454, 3.924, 12.232], [-4.699, 10.465, 12.232], [-1.93, 6.54, 12.232], [-11.748, 5.232, 12.232], [-8.979, 1.308, 12.232], [-8.224, 7.848, 12.232], [-15.272, 2.616, 12.232], [-14.517, 9.156, 12.232], [-7.678, 3.27, 10.894], [-6.923, 9.811, 10.894], [-4.154, 5.886, 10.894], [-13.972, 4.578, 10.894], [-11.202, 0.654, 10.894], [-10.447, 7.194, 10.894], [-1.385, 1.962, 10.894], [-16.741, 8.502, 10.894], [-6.839, 5.886, 10.894], [-4.07, 1.962, 10.894], [-3.315, 8.502, 10.894], [-13.132, 7.194, 10.894], [-10.363, 3.27, 10.894], [-9.608, 9.811, 10.894], [-16.657, 4.578, 10.894], [-13.888, 0.654, 10.894], [-9.063, 5.232, 9.561], [-6.294, 1.308, 9.561], [-5.538, 7.848, 9.561], [-15.356, 6.54, 9.561], [-12.587, 2.616, 9.561], [-11.832, 9.156, 9.561], [-2.769, 3.924, 9.561], [-18.125, 10.465, 9.561], [-8.224, 7.848, 9.561], [-5.454, 3.924, 9.561], [-4.699, 10.465, 9.561], [-14.517, 9.156, 9.561], [-11.748, 5.232, 9.561], [-8.979, 1.308, 9.561], [-1.93, 6.54, 9.561], [-15.272, 2.616, 9.561], [-10.447, 7.194, 8.228], [-7.678, 3.27, 8.228], [-6.923, 9.811, 8.228], [-16.741, 8.502, 8.228], [-13.972, 4.578, 8.228], [-11.202, 0.654, 8.228], [-4.154, 5.886, 8.228], [-1.385, 1.962, 8.228], [-9.608, 9.811, 8.228], [-6.839, 5.886, 8.228], [-4.07, 1.962, 8.228], [-13.888, 0.654, 8.228], [-13.132, 7.194, 8.228], [-10.363, 3.27, 8.228], [-3.315, 8.502, 8.228], [-16.657, 4.578, 8.228], [-11.832, 9.156, 7.03], [-9.063, 5.232, 7.03], [-6.294, 1.308, 7.03], [-18.125, 10.465, 7.03], [-15.356, 6.54, 7.03], [-12.587, 2.616, 7.03], [-5.538, 7.848, 7.03], [-2.769, 3.924, 7.03], [-8.979, 1.308, 7.03], [-8.224, 7.848, 7.03], [-5.454, 3.924, 7.03], [-15.272, 2.616, 7.03], [-14.517, 9.156, 7.03], [-11.748, 5.232, 7.03], [-4.699, 10.465, 7.03], [-1.93, 6.54, 7.03]]}}], "notes_on_the_results": {"notes": ["in the first cell, the atoms of the sheet's lowest plane lie from 1.09 to 2.01 Å over the contact's top plane, and the barriers are means over places that differ by up to 0.75 eV", "in the second cell, the atoms of the sheet's lowest plane lie from 1.09 to 1.99 Å over the contact's top plane, and the barriers are means over places that differ by up to 0.65 eV", "the sheet is polar, so its ionisation energy and affinity are those of the side that faces the contact; on the free sheet's far side the vacuum level differs from that side's by −1.36 eV, in r²SCAN", "in the slab's own method the sheet's conduction edge lies at −0.26 eV from the Fermi level, so with 0.1 eV of smearing electrons enter that band and hold the Fermi level there; the electron barrier uses HSE06's edge with its spin–orbit shift, which lies at +0.13 eV from that one", "a bond in the sheet has changed by over 10%, so the barriers only say where the free sheet's edges would lie"]}, "run_times": ["starting structure from the learned potential PET-MAD, 2 runs (156 to 172 atoms): 167 to 199 s each on 16 vCPUs (AMD EPYC, Intel Xeon).", "r²SCAN+rVV10 relaxation in our DFT code, 3 runs (156 to 172 atoms): 2,721 to 5,843 s each on 60 vCPUs (AMD EPYC).", "r²SCAN+rVV10 single point in our DFT code, 2 runs (156 to 172 atoms): 271 to 626 s each on 60 vCPUs (AMD EPYC).", "r²SCAN+rVV10 single points on the whole and its two parts in our DFT code, 2 runs (156 to 172 atoms): 650 to 1,197 s each on 60 vCPUs (Intel Xeon)."]}